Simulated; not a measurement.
{"formula": "La6Ge2N", "space_group": "P2_1/c", "property": "electric field gradients and quadrupole couplings", "method": {"name": "r²SCAN", "program": "dft", "known_error": "In our tests on 74 crystals, none a known magnet or with a U, 83 quadrupole couplings lay typically 10% from the measured ones, but small ones can be far off, and in four salts with nearly degenerate d orbitals Fe's Mössbauer splittings were mostly 1.6 to 3 times too large."}, "notes": ["The gradients are for atoms at rest. Vzz is the tensor's principal value of largest size. A coupling is the size of eQVzz/h, for the isotope's tabulated quadrupole moment Q (Stone, IAEA, INDC(NDS)-0833, 2021). A site's number counts its element's sites in the structure's order.", "At La1, La2, La3 and Ge, a coarser mesh of k-points may change the gradient by up to a quarter, or by 0.04 × 10²¹ V/m² where it is small.", "The remaining notes are on the crystal's structure and ground state.", "r²SCAN can give a metal moments that are too large, or that the real one lacks, and can choose the wrong order."], "caution": "Some of these results are doubtful; see the notes after them.", "structure": {"cell": {"a": 6.686, "b": 8.045, "c": 11.761, "beta": 122.1}, "sites": [["La", "4e", 0.1238, 0.0306, 0.2463], ["La", "4e", 0.1871, 0.7003, 0.0554], ["La", "4e", 0.3794, 0.157, 0.0505], ["Ge", "4e", 0.3214, 0.119, 0.7467], ["N", "2a", 0, 0, 0]], "relaxed_in": "r²SCAN", "starting_structure": "a calculated one from the Alexandria database"}, "values": {"sites": {"La1": {"Vzz_1e21_V_per_m2": 9.33, "asymmetry": 0.95, "isotope": "139La", "quadrupole_coupling_size_MHz": 46.5, "highest_NQR_line_MHz": 9.0}, "La2": {"Vzz_1e21_V_per_m2": 22.0, "asymmetry": 0.72, "isotope": "139La", "quadrupole_coupling_size_MHz": 109, "highest_NQR_line_MHz": 22.1}, "La3": {"Vzz_1e21_V_per_m2": 9.88, "asymmetry": 0.77, "isotope": "139La", "quadrupole_coupling_size_MHz": 49.2, "highest_NQR_line_MHz": 9.88}, "Ge": {"Vzz_1e21_V_per_m2": -4.71, "asymmetry": 0.84, "isotope": "73Ge", "quadrupole_coupling_size_MHz": 22.3, "highest_NQR_line_MHz": 3.5}, "N": {"Vzz_1e21_V_per_m2": 0.47, "asymmetry": 0.61, "Vzz_axis": "at 78° to its shortest bond (to La)", "isotope": "14N", "quadrupole_coupling_size_MHz": 0.235, "highest_NQR_line_MHz": 0.212}}}, "ground_state": {"method": "r²SCAN", "program": "dft", "energy_above_hull_meV_per_atom": 27, "magnetic_order": "ferromagnetic", "kind_of_order_is_decided_in_this_method": false}, "notes_on_the_results": {"notes": ["The run for the nuclei lost most of the crystal's weak moments, so its values aren't those of the magnetic state.", "Where the asymmetry is near 1, Vzz's sign and axis say little.", "The remaining notes are on the crystal's structure and ground state.", "The magnetic order is undecided, since a rougher run with opposed spins, which are slight within the atomic spheres, ended near or below parallel spins and wasn't followed up."]}, "run_times": {"this_property": ["r²SCAN single point with electric field gradients, 2 runs (18 atoms, spin-polarised): 3.9 min (180 k-points) and 7.6 min (360 k-points) on 16 vCPUs (AMD EPYC).", "r²SCAN single point, 2 runs (18 atoms, 180 k-points, spin-polarised): 5.4 to 28 min each on 16 vCPUs.", "Together these used 12 vCPU-hours."]}}